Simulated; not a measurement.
{"formula": "NbFe6Ge6", "space_group": "P6/mmm", "property": "vacancy", "of": {"defect": "Fe vacancy", "charge": 0}, "method": {"name": "r²SCAN supercell, relaxed in a fixed cell", "program": "dft", "known_error": "In 25 pure metals the vacancy's energy was 0.3 eV from the measured one on average and up to 1.1 eV off; no alloy or metallic compound was checked, and of magnetic compounds only two oxides, whose O vacancies were 0.3 and 0.9 eV too high."}, "notes": ["It is in an antiferromagnetic supercell of 52 atoms that repeats every 9.5 Å.", "In the compound the chemical potential of Fe is at most its element's, and wherever it is lower, the vacancy costs less by as much.", "The remaining notes are on the crystal's structure and ground state.", "r²SCAN puts the magnetic metals Cr, Fe and Co too low in energy beside many of their compounds, so one that has been made can seem unstable, most of all where that element is among its competing phases.", "r²SCAN can give a metal moments that are too large, or that the real one lacks, and can choose the wrong order."], "values": {"formation_energy_with_its_atom_put_in_its_element_eV": 0.46, "the_same_with_no_atom_moved_eV": 0.74, "element_as": "ferromagnetic bcc Fe (space group Im-3m)", "change_of_net_moment_muB": 4.4}, "structure": {"cell": {"a": 5.017, "c": 8.115}, "sites": [["Nb", "1a", 0, 0, 0], ["Fe", "6i", 0.5, 0, 0.2497], ["Ge", "2c", "1/3", "2/3", 0], ["Ge", "2d", "1/3", "2/3", 0.5], ["Ge", "2e", 0, 0, 0.333]], "relaxed_in": "r²SCAN", "starting_structure": "a calculated one from the Materials Project"}, "ground_state": {"method": "r²SCAN", "program": "dft", "energy_above_hull_meV_per_atom": 11, "magnetic_order": "antiferromagnetic"}, "notes_on_the_results": {"notes": ["Relaxing moves the nearest atoms: 6 Ge by 0.11 Å inwards on average; 4 Fe by 0.01 Å inwards.", "A learned potential (PET-OMat) gave DFT its first guess, and found no other low minimum by pushing the atoms around this vacancy."]}, "run_times": {"this_property": ["The learned potential PET-OMat, relaxations of a supercell with a vacancy (51 atoms, 1 defect position): 23 s on 16 vCPUs (Intel Xeon).", "r²SCAN relaxation in a fixed cell, 2 runs (3×3×3 k-mesh, spin-polarised, 4 steps): 41 s (52 atoms) and 1.9 min (51 atoms) on 16 vCPUs.", "r²SCAN single point, 2 runs (13 atoms, spin-polarised): 49 s (108 k-points) and 3.4 min (864 k-points) on 4 vCPUs (Intel Xeon).", "r²SCAN single point, 2 runs (51 atoms, spin-polarised): 1.8 min (3×3×3 k-mesh) and 6.5 min (6×6×6 k-mesh) on 16 vCPUs (Intel Xeon).", "Together these used 3.3 vCPU-hours.", "Its runs, timed or not, include those on the perfect crystal, but not any shared ones behind its element's energy."]}}